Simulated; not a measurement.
{"formula": "Eu2In", "space_group": "Pnma", "property": "relaxed structure and formation energy", "method": {"name": "r²SCAN", "program": "dft", "known_error": "On alloys and other crystals with few anions or none in our tests, it missed measured formation enthalpies by 0.05 eV per atom and volumes by 1.5% on average. Its competing phases and elements may have used one too. Put on one zero, their energies agreed within 0.13 meV per atom in nine of ten, but about one magnetic run in fifty ended in another state."}, "notes": ["A learned potential took the relaxation's first steps, and DFT finished it. No distortion of lower symmetry was looked for, except any that an order of spins or orbitals brings, so the crystal may be unstable against one.", "The hull is built from a list of measured and predicted phases of these elements, in the same method. Most of those were relaxed by a learned potential and then loosely by DFT, which in a few left the potential's cell as it was.", "The states at the Fermi level are averaged over about 0.1 eV.", "A label such as Eu1 counts that element's sites, in the structure's order.", "r²SCAN puts Eu's filled 4f levels too high, which narrows the gap of a compound of divalent Eu or closes it, and its volume can be 5% too small.", "r²SCAN can choose the wrong magnetic order in a metal."], "caution": "Some of these results are doubtful; see the notes after them.", "values": {"formation_energy_eV_per_atom": -0.455, "energy_above_hull_meV_per_atom": 0, "cohesive_energy_eV_per_atom": 2.71, "band_gap_eV": 0.0, "states_at_fermi_level_per_eV_per_atom": 1.43, "unenhanced_sommerfeld_coefficient_mJ_per_K2_per_mol_of_atoms": 3.36, "density_g_per_cm3": 6.86, "volume_Å3_per_atom": 33.81, "magnetic_order": "antiferromagnetic", "kind_of_order_is_decided_in_this_method": true, "net_moment_μB_per_formula_unit": 0.0, "dimensions_of_bonding": 3, "is_polar": false, "nearest_neighbours_Å": {"Eu–In": 3.31}, "neighbours": {"Eu1": "5 In (1 at 3.45, 2 at 3.47 and 2 at 3.84 Å) and 8 Eu at 3.69 to 3.96 Å", "Eu2": "5 In (4 at 3.31 to 3.36 and 1 at 3.90 Å) and 6 Eu at 3.69 to 3.96 Å", "In": "10 Eu at 3.31 to 3.90 Å"}, "lowest_mixture_of_other_formulas": [{"formula": "Eu8In3", "space_group": "P-1", "share_of_atoms": 0.733, "formation_energy_eV_per_atom": -0.397, "structure_is_from": "the Materials Project"}, {"formula": "EuIn", "space_group": "I4/mmm", "share_of_atoms": 0.267, "formation_energy_eV_per_atom": -0.6, "structure_is_by_analogy": true}], "energy_above_that_mixture_meV_per_atom": -4}, "measured": ["Measured at an unlisted temperature: a = 7.445 Å, b = 5.573 Å and c = 10.306 Å (Zeitschrift für Kristallographie 190, 295, 1990; COD 8103657). The relaxed volume is 5.1% smaller. In the measured cell, the relaxed fractional coordinates put every atom within 0.10 Å of its measured place.", "The measured magnetic order is ferromagnetic, at 5 K, by magnetisation measurements, on a polycrystal (Guillou et al., Nature Communications, 2018).", "The measured net moment is 14.4 μB per formula unit, a lower bound, at 5 K, by magnetisation in high fields, on a polycrystal (Guillou et al., Nature Communications, 2018).", "The measured Curie temperature is 55 K, by AC magnetic susceptibility, on a polycrystal (Guillou et al., Nature Communications, 2018).", "The measured Weiss temperature is 48 K, from the magnetic susceptibility, on a polycrystal (Guillou et al., Nature Communications, 2018).", "The measured effective moment of the f ion is 8.5 μB, fitted from 100 to 300 K, from the magnetic susceptibility, on a polycrystal (Guillou et al., Nature Communications, 2018).", "A real order can be non-collinear, or repeat over a longer distance than any of the few arrangements that are calculated.", "A measured moment includes the orbital part, which a calculation without spin–orbit coupling leaves out.", "Measured: net moment 4.8 μB/atom (a lower bound, at 5 K, by magnetisation in high fields, on a polycrystal).", "Measured: saturation moment per atom 4.8 μB (Co2Si type, 5 K).", "Measured: volume 35.63 Å³/atom (diffraction)."], "structure": {"cell": {"a": 7.241, "b": 5.487, "c": 10.211}, "sites": [["Eu", "4c", 0.0239, 0.25, 0.2067], ["Eu", "4c", 0.1886, 0.25, 0.577], ["In", "4c", 0.2263, 0.25, 0.9004]], "relaxed_in": "r²SCAN", "before_relaxation": {"source": "a measured one from the Crystallography Open Database", "space_group": "Pnma", "cell": {"a": 7.445, "b": 5.573, "c": 10.306}, "sites": [["Eu", "4c", 0.0299, 0.25, 0.2021], ["Eu", "4c", 0.1788, 0.25, 0.5704], ["In", "4c", 0.2239, 0.25, 0.8936]]}}, "notes_on_the_results": {"notes": ["Its volume ends 5% smaller than in the measured structure from which it began, which is beyond the usual error.", "The formation energy is relative to distorted bcc Eu (antiferromagnetic in r²SCAN) and tetragonal In.", "Another structure of this formula, one built by analogy with a form of La₂In, in space group P6_3/mmc, lies 16 meV per atom above the crystal."]}, "run_times": {"relaxation_and_ground_state": ["r²SCAN single point (12 atoms, 24 k-points, spin-polarised): 29 s on 4 vCPUs (AMD EPYC).", "r²SCAN single point, 69 runs (spin-polarised): from 13 s (12 atoms, 120 k-points, light settings) to 93 s (24 atoms, 120 k-points) on 16 vCPUs (AMD EPYC), summing to 37 min.", "r²SCAN relaxation, 4 runs (spin-polarised): from 49 s (12 atoms, 96 k-points, 6 steps) to 97 s (12 atoms, 96 k-points, 5 steps) on 16 vCPUs (AMD EPYC), summing to 4.9 min.", "r²SCAN single point with band energies (12 atoms, 240 k-points, bands at 127 k-points, spin-polarised): 1.7 min on 16 vCPUs (AMD EPYC).", "Together these used 12 vCPU-hours."]}}